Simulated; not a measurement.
{"formula": "Mn5GeB2", "space_group": "I4/mcm", "property": "Bader charges", "method": {"name": "r²SCAN, with Bader's analysis of the density", "program": "our DFT code", "known_error": "In our tests on over 100 crystals, our DFT code's and VASP's mean charges of an element differed by 0.01 e in the median, and by about 0.3 e at most, in perchlorates, where our DFT code's match a calculation with all the electrons."}, "notes": ["Sites are numbered by element in the order of the structure's list, and are given only where an element's atoms differ by 0.05 e or more.", "A Bader charge is not an oxidation state: in a salt it's usually smaller, and in an alloy it also counts how the atoms share the space.", "Our own script averages the atoms' charges, and gives any maximum of the density on a bond between two like atoms of a non-metal or metalloid to those atoms.", "Electrons between the atoms, as in an electride, count as an atom's unless the density has a maximum there.", "The remaining notes are on the crystal's structure and ground state.", "r²SCAN can give a metal moments that are too large, or that the real one lacks, and can choose the wrong order."], "structure": {"cell": {"a": 5.645, "c": 10.761}, "sites": [["Mn", "4c", 0, 0, 0], ["Mn", "16l", 0.1706, 0.6706, 0.1314], ["Ge", "4a", 0, 0, 0.25], ["B", "8h", 0.3818, 0.8818, 0]], "relaxed_in": "r²SCAN", "starting_structure": "a calculated one from the Alexandria database"}, "values": {"mean_charges_e": {"Mn": 0.53, "Ge": -0.85, "B": -0.89}, "charges_of_unlike_sites_e": {"Mn1": 0.38, "Mn2": 0.56}, "mean_basin_volumes_Å3": {"Mn": 10.4, "Ge": 15.9, "B": 8.9}}, "ground_state": {"method": "r²SCAN", "program": "our DFT code", "energy_above_hull_meV_per_atom": 53, "magnetic_order": "ferromagnetic"}, "run_times": {"this_property": ["Our DFT code, r²SCAN single point with Bader charges (16 atoms, 600 k-points, spin-polarised): 59 s on 16 vCPUs (AMD EPYC)."]}}